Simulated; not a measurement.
{"formula": "KHgTlSe", "space_group": "F-43m", "property": "refractive index and optical absorption", "method": {"name": "r²SCAN+rVV10 by independent particles, moved to HSE06's gap, without excitons, local fields, phonons or spin–orbit coupling", "program": "dft", "known_error": "In our tests on 54 crystals with direct gaps over 1.2 eV, it missed the refractive index measured below the gap by 3% on average, while Abbe numbers were about a quarter too high, and absorption near the edge was often only half the measured."}, "notes": ["The onsets share the error of HSE06's gap. In our tests on 56 compounds of Tl, Pb or Bi, HSE06 without spin–orbit coupling missed the measured gap by 0.5 eV on average, and was usually too wide.", "The remaining notes are on the crystal's structure and ground state.", "The gap in r²SCAN+rVV10 is typically 20 to 30% too narrow, by our tests.", "With spin–orbit coupling a gap in r²SCAN+rVV10 is usually too narrow, so it needn't be nearer the real one than the gap without."], "caution": "Some of these results are doubtful; see the notes after them.", "structure": {"cell": {"a": 7.734}, "sites": [["K", "4a", 0, 0, 0], ["Hg", "4c", 0.25, 0.25, 0.25], ["Tl", "4b", 0.5, 0.5, 0.5], ["Se", "4d", 0.75, 0.75, 0.75]], "relaxed_in": "r²SCAN+rVV10", "starting_structure": "a calculated one from the Alexandria database"}, "values": {"refractive_index_at_long_wavelengths": 3.26, "electronic_permittivity": 10.6, "refractive_index_at_589_nm": 4.42, "abbe_number": null, "onset_of_direct_absorption_at_1_per_μm_eV": 1.71, "onset_above_band_gap_eV": 0.0, "onset_of_direct_absorption_at_10_per_μm_eV": 1.92, "direct_absorption_at_589_nm_per_μm": 17, "efficiency_of_an_ideal_solar_cell_0.5_μm_thick_by_direct_absorption_percent": 28.7}, "ground_state": {"method": "r²SCAN+rVV10", "program": "dft", "energy_above_hull_meV_per_atom": 60, "magnetic_order": "none"}, "notes_on_the_results": {"notes": ["Every transition is moved up by 0.22 eV, which makes the least direct gap 1.71 eV, as in HSE06. That is also its band gap.", "The transition across r²SCAN+rVV10's least direct gap, at W, is allowed: its Kane energy 2|p|²/m is 1.25 eV, as a mean over polarisations.", "Up to 9 eV, the mean ε₂, smoothed by 0.1 eV, has peaks of 21 at 3.5 eV, 6.2 at 5.9 eV and 2.7 at 8.7 eV.", "Light of 589 nm lies above the direct gap, so the index there is the real part of a complex one, which we haven't tested and which can change fast with the wavelength. The index rises by 0.1738 from 656 to 486 nm, for an Abbe number of 19.7, which doesn't count, since the crystal absorbs at or near those wavelengths.", "Sunlight (AM1.5G) offers 22.2 mA/cm² above the band gap of 1.71 eV, of which a film 500 nm thick on a mirror, with no reflection at its front, absorbs 22.1. With only the radiative loss of a perfect absorber with that gap, a film's efficiency would be 28.7%.", "Spin–orbit coupling, which is left out, narrows the least direct gap by 0.49 eV, and may move the onsets by as much. A solar cell's efficiency could be far from this one."]}, "run_times": {"this_property": ["HSE06 single point with band energies (4 atoms, 5×5×5 k-mesh, bands at 4 k-points): 18 s on 16 vCPUs (Intel Xeon).", "r²SCAN+rVV10 single point with independent-particle optics (4 atoms, 5×5×5 k-mesh, 51 bands, k·p interpolation between the k-points): 17 s on 4 vCPUs (Intel Xeon).", "r²SCAN+rVV10 single point with independent-particle optics (4 atoms, 5×5×5 k-mesh, 1 k-point for the optics, 8 empty bands): 12 s on 4 vCPUs (Intel Xeon).", "Together these used 6.7 vCPU-minutes."]}}